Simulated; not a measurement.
{"formula": "Sc5P4O", "space_group": "I4", "property": "Bader charges", "method": {"name": "r²SCAN, with Bader's analysis of the density", "program": "our DFT code", "known_error": "In our tests on over 100 crystals, our DFT code's and VASP's mean charges of an element differed by 0.01 e in the median, and by about 0.3 e at most, in perchlorates, where our DFT code's match a calculation with all the electrons."}, "notes": ["A Bader charge is not an oxidation state: in a salt it's usually smaller, and in an alloy it also counts how the atoms share the space.", "Our own script averages the atoms' charges, and gives any maximum of the density on a bond between two like atoms of a non-metal or metalloid to those atoms.", "Electrons between the atoms, as in an electride, count as an atom's unless the density has a maximum there."], "values": {"mean_charges_e": {"Sc": 1.72, "P": -1.78, "O": -1.46}, "mean_basin_volumes_Å3": {"Sc": 10.5, "P": 26.6, "O": 16.1}}, "structure": {"cell": {"a": 8.148, "c": 5.275}, "sites": [["Sc", "2a", 0, 0, 0], ["Sc", "8c", 0.0981, 0.2878, 0.4328], ["P", "8c", 0.0957, 0.2996, 0.9328], ["O", "2a", 0, 0, 0.386]], "relaxed_in": "r²SCAN", "starting_structure": "a calculated one from the Alexandria database"}, "ground_state": {"method": "r²SCAN", "program": "our DFT code", "energy_above_hull_meV_per_atom": 84, "magnetic_order": "none"}, "run_times": {"this_property": ["Our DFT code, r²SCAN single point with Bader charges (10 atoms, 500 k-points): 29 s on 4 vCPUs (AMD EPYC)."]}}